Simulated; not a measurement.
{"formula": "NaSr2YF8", "space_group": "I-4m2", "property": "Bader charges", "method": {"name": "r²SCAN, with Bader's analysis of the density", "program": "our DFT code", "known_error": "In our tests on over 100 crystals, our DFT code's and VASP's mean charges of an element differed by 0.01 e in the median, and by about 0.3 e at most, in perchlorates, where our DFT code's match a calculation with all the electrons."}, "notes": ["A Bader charge is not an oxidation state: in a salt it's usually smaller, and in an alloy it also counts how the atoms share the space.", "Our own script averages the atoms' charges, and gives any maximum of the density on a bond between two like atoms of a non-metal or metalloid to those atoms.", "The remaining notes are on the crystal's structure and ground state.", "The gap of a halide in r²SCAN is typically 25 to 35% too narrow, by our tests."], "structure": {"cell": {"a": 5.613, "c": 11.229}, "sites": [["Na", "2a", 0, 0, 0], ["Sr", "2b", 0, 0, 0.5], ["Sr", "2c", 0, 0.5, 0.25], ["Y", "2d", 0, 0.5, 0.75], ["F", "16j", 0.2363, 0.2641, 0.6316]], "relaxed_in": "r²SCAN", "starting_structure": "a calculated one from the Alexandria database"}, "values": {"mean_charges_e": {"Na": 0.92, "Sr": 1.72, "Y": 2.41, "F": -0.85}, "mean_basin_volumes_Å3": {"Na": 8.6, "Sr": 16.0, "Y": 12.1, "F": 15.3}}, "ground_state": {"method": "r²SCAN", "program": "our DFT code", "energy_above_hull_meV_per_atom": 21, "magnetic_order": "none"}, "run_times": {"this_property": ["Our DFT code, r²SCAN single point with Bader charges (12 atoms, 245 k-points): 11 s on 4 vCPUs (Intel Xeon)."]}}